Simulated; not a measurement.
{"formula": "CaYbAsBr", "space_group": "R3m", "property": "optical response and colour of a metal", "method": {"name": "r²SCAN+rVV10", "program": "dft", "known_error": "In our tests on 21 metals, its reflectance near 633 nm missed the measured one by 4 percentage points in the median, but by 19 to 28 in copper, TiN and AuAl₂, and in an earlier test by 38 in VN."}, "notes": ["The spectrum is that of independent particles, without local fields or spin–orbit coupling. The free electrons' damping isn't calculated, but taken as 0.1 eV. The transitions between bands are smeared by 0.1 eV, and their lifetimes, which would smooth peaks and dips, are left out.", "A reflectance is a flat surface's at normal incidence, and the colour is that of its mirror reflection in daylight. They and ε are means over polarisations. The film is free-standing and has that mean ε, and the sunlight is AM1.5G. The sphere is far smaller than the wavelength, and a value for a range is a mean over photon energy.", "Correlation, which makes the electrons of a narrow f band heavier, is left out, so the real plasma energies are probably lower. r²SCAN+rVV10 misplaces the f levels of Yb, so the transitions from or to them are unreliable.", "The lowest plasmon is taken as the first energy at which ε₁ rises through zero with an ε₂ under 2, or under 5 if that zero is sharp. The strongest peak of energy loss can lie far higher. Over 8 eV ε₁ often grazes zero, so the plasmon can be many eV wide, and another zero could have counted. Its energy hasn't been tested against measurement.", "The remaining notes are on the crystal's structure and ground state.", "r²SCAN binds trivalent Yb too weakly, by about 0.6 eV for each Yb atom beyond its usual error, and divalent YbCl₂ by 0.4, in our tests against measurement."], "caution": "The crystal's structure or ground state is in some doubt; see the notes after the results.", "values": {"unscreened_plasma_energy_of_free_electrons_eV": 0.6, "least_unscreened_plasma_energy_over_polarisations_eV": 0.55, "polarisation_of_plasmon_and_onset": "across c", "lowest_plasmon_eV": 12.91, "interband_onset_eV": null, "reflectance_percent": {"450 nm": 26, "550 nm": 23, "633 nm": 19, "650 nm": 19}, "permittivity_at_633_nm": {"ε1": 6.4, "ε2": 1.4}, "interband_ε2": {"0.5 eV": 8.2, "0.75 eV": 5.4, "1 eV": 4.6, "1.25 eV": 2.7, "1.5 eV": 1.9, "2 eV": 1.4, "3 eV": 4.9, "5 eV": 5.3}, "colour_CIELAB": {"L*": 55, "a*": -2, "b*": -6, "C*": 6}, "sunlight_absorbed_by_an_opaque_piece_percent": 78, "daylight_through_a_10_nm_film_percent": 72, "width_of_hyperbolic_range_eV": 0.0, "absorption_of_a_small_sphere_in_water_um2_per_um3": {"400 to 700 nm": 6.8, "700 to 1350 nm": 4.6}, "mean_interband_ε2_from_800_to_2500_nm": 4.2}, "structure": {"cell": {"a": 4.239, "c": 20.674}, "sites": [["Ca", "3a", 0, 0, 0], ["Yb", "3a", 0, 0, 0.4764], ["As", "3a", 0, 0, 0.7396], ["Br", "3a", 0, 0, 0.237]], "relaxed_in": "r²SCAN+rVV10", "starting_structure": "a calculated one from the Open Quantum Materials Database"}, "ground_state": {"method": "r²SCAN+rVV10", "program": "dft", "energy_above_hull_meV_per_atom": 29, "magnetic_order": "none"}, "notes_on_the_results": {"notes": ["The free electrons' plasma energy is 0.60 eV (0.6 across c and 0.5 along c). The plasmon is given for light polarised across c, where the crystal conducts best. That polarisation's ε₁ first rises through zero at 7.44 eV, but with an ε₂ of 4.1 that is too damped to count as a plasmon. With such a loss a zero counts only if its width is under a fifth of its energy, and this one's width is 1.76 eV. The lowest zero that is sharp, or has little loss, is the plasmon at 12.91 eV.", "Up to 8 eV, the mean ε₂ of the transitions between bands has local peaks of 5.0 at 2.9 eV, 7.7 at 4.2 eV and 6.6 at 6.8 eV. For light polarised across c, the ε₂ of the transitions between bands is already over 1 at 0.3 eV, the lowest energy that is looked at, so no onset is given. A clear window, in which it stays under 1 just above the plasmon, is looked for only where the plasmon lies under 5 eV.", "At 633 nm, depending on the polarisation, it reflects 20% across c and 18% along c, a contrast of 3 points by the unrounded values.", "Between 0.5 and 5 eV, a small sphere of it in water absorbs with its most prominent peak at 1.12 eV, where its cross-section for each volume is 6.1 μm² per μm³ and ε is 3.9 + 4.2i for the polarisation that absorbs most. By 5 eV that cross-section has risen further, to 36. The sphere's plasmon needs ε₁ near −3.5 and a small ε₂.", "From 6.95 eV to 7.44 eV, ε₁ is negative for one polarisation and positive for another, and that is the widest of several such stretches. But to count as hyperbolic it has to be larger in size than ε₂ in both, and no such range is 0.05 eV wide. Within that stretch it comes nearest at 7.24 eV, where ε is −0.84 + 4.9i across c and 0.55 + 3.1i along c.", "The remaining notes are on the crystal's structure and ground state.", "r²SCAN puts ytterbium's filled 4f states too high, which often closes a gap. In that functional the crystal's electrons nearly fill whole bands, so the real one may well be a semiconductor.", "Spin–orbit coupling takes the ground state's density of states at the Fermi level from 0.37 to 0.64 per eV per atom. So large a change may come from a sharp peak, and is then unreliable."]}, "run_times": {"this_property": ["r²SCAN+rVV10 single point with independent-particle optics (4 atoms, 500 k-points, 70 bands, k·p interpolation between the k-points): 52 s on 4 vCPUs (Intel Xeon)."]}}